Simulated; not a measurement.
{"material": "amorphous ZrO₂", "defect": "Re in place of Zr", "method": "These results are calculated by density functional theory, in the hybrid HSE06 unless a key names another functional. The film is modelled by 6 periodic cells, with no surface, which were chosen from 12 for a low energy and a wide gap. First the learned potential PET-MAD-S 1.6 quenched them from the melt at about 70 K/ps, with springs to keep hot anions from pairing. r²SCAN then aged each by keeping whichever of over 100 local disturbances lowered it, and r²SCAN+rVV10 relaxed it to zero stress. Plain r²SCAN then relaxed its atoms once more. Each site is a random Zr atom of a cell. The film only relaxes about the defect, and isn't melted or annealed with it, so an impurity that was there during growth may be bonded otherwise. Our plane-wave PAW DFT code relaxed each charge at fixed volume and spin, first in r²SCAN (500 eV) from distorted starts and from the neighbouring charges' structures, and then in HSE06 (450 eV) from the best of those, at Γ. Spin–orbit coupling and zero-point motion are left out. Charged cells have Kumagai and Oba's correction, and vertical levels that of Gake et al., both in our own code, with the film's dielectric constants from perturbation theory in r²SCAN, at Γ in one to three of its cells.", "known_error": "In our tests, mostly on vacancies, H and main-group guests in oxides and nitrides, a site's thermodynamic level in HSE06 moved by 0.05 eV in VASP at the same structures (root mean square), by 0.2 in a cell four times as large, and by 0.2 with 60% more starts, which moved a mean of six sites by 0.1. Most hardly moved, and a few by 1 eV or more. Those starts moved HSE06's vertical levels by 0.4 eV, and formation energies in both HSE06 and r²SCAN by 0.2, apart from two sites in Si₃N₄. Where we compared them, HSE06's gaps of such cells lay from about 1.5 eV under measured ones (SiO₂ and AlN) to about 1 over (Nb₂O₅), so whether a level near an edge is in a real film's gap isn't settled.", "check_against_measurements": "In HSE06, eleven vertical levels in amorphous oxides were 0.9 eV from measured absorption, photoemission and detrapping energies (root mean square), which misses our bar of 0.6, though an absorption also has the attraction that these leave out. The error in a change was 1.2 eV, against 2.1 for predicting none. HSE06's thermodynamic levels in two silicate glasses failed against redox potentials in melts: under 80% of pairs were in order, and changes were worse than predicting none. A melt compensates each charge and these cells don't, and the errors follow the defect's charge, by about 1 eV for each unit.", "definitions": "A level is the Fermi level at which two relaxed charges are equal in energy, whatever barrier lies between them. A vertical level keeps the atoms of its first charge, and has no attraction between electron and hole. Each method's edges are its own highest filled and lowest empty levels of the same cell with nothing added. They can be tail states, and they and the film's own traps can lie on the miscoordinated atoms that a fast quench leaves. U is the level at which a charge gains an electron less that at which it loses one. It is given only at sites where every carrier is on or beside the defect, and the spin on the Re changes in both steps with no bond between anions made or broken, so its mean needn't be the difference of the mean levels. A carrier counts as spread if under about half of it lies in a sphere of 15 atoms' volume. So small a cell can't hold a shallow, hydrogen-like state. A state with no unpaired electron is spin-restricted. Each method has its own state of each charge, which is the lowest that it found, except that one with a spread carrier has to be 0.7 eV lower to count, and one with a carrier trapped elsewhere 0.5 eV. Charges that weren't tried can be lower, as the film itself can trap further carriers. A bond is any contact within 0.45 Å of the covalent radii's sum that no third atom bridges at over 80°. Formation energies have the Fermi level at the method's own valence edge, and exchange atoms with hcp Re and ω-Zr. They leave out what the glass itself gained, where undoing the defect shows a gain. If the Re held all the change, its formal valence would be the charge plus 4. An atom's spin or share is that in its Voronoi cell.", "charges_tried": ["+3", "+2", "+1", "0", "−1"], "site": "6 of 6", "place_angstrom": [2.06, 10.68, 1.35], "bonds_of_the_Zr_that_was_there_in_r2scan": "O at 1.97, O at 2.04, O at 2.05, O at 2.12, O at 2.19, O at 2.33 Å", "the_host_cells_atoms_by_number_of_bonds_in_r2scan": {"O": {"2": 3, "3": 46, "4": 23}, "Zr": {"5": 1, "6": 15, "7": 19, "8": 1}}, "structure_before_relaxing_made_from_the_r2scan_host": {"lattice_angstrom": [[10.994, 0.081, 0.074], [0.081, 10.905, 0.126], [0.074, 0.126, 11.398]], "positions_angstrom": {"O1": [4.86, 6.27, 2.72], "O2": [1.33, 9.78, 9.16], "O3": [1.56, 4.63, 2.19], "O4": [8.63, 9.08, 5.44], "O5": [1.15, 8.59, 0.86], "O6": [3.17, 3.55, 7.18], "O7": [1.29, 1.63, 1.76], "O8": [3.25, 0.79, 4.55], "O9": [8.78, 1.88, 11.35], "O10": [1.94, 6.89, 8.3], "O11": [4.23, 0.2, 7.14], "O12": [4.74, 4.0, 4.58], "O13": [1.36, 8.25, 5.72], "O14": [10.68, 7.02, 3.38], "O15": [9.12, 9.49, 0.29], "O16": [6.85, 5.17, 5.95], "O17": [9.93, 2.84, 2.06], "O18": [4.96, 5.86, 8.53], "O19": [7.55, 9.6, 9.31], "O20": [2.74, 5.62, 5.71], "O21": [7.05, 10.8, 6.62], "O22": [7.15, 7.21, 10.56], "O23": [6.08, 8.7, 4.34], "O24": [2.41, 1.27, 8.63], "O25": [8.53, 10.79, 3.04], "O26": [8.61, 3.41, 7.22], "O27": [5.68, 0.13, 3.44], "O28": [7.58, 5.42, 1.07], "O29": [0.25, 1.06, 4.26], "O30": [7.29, 3.99, 10.38], "O31": [9.87, 10.48, 9.27], "O32": [3.7, 9.11, 5.3], "O33": [3.99, 8.4, 8.26], "O34": [10.1, 6.32, 1.08], "O35": [4.88, 6.81, 5.82], "O36": [9.74, 4.17, 11.08], "O37": [2.22, 6.03, 0.09], "O38": [5.79, 3.35, 7.77], "O39": [5.4, 1.76, 5.48], "O40": [8.26, 4.4, 3.23], "O41": [3.13, 10.69, 11.05], "O42": [10.56, 3.95, 4.82], "O43": [4.65, 7.76, 10.76], "O44": [3.84, 3.52, 2.21], "O45": [0.65, 4.57, 8.17], "O46": [1.56, 3.14, 10.99], "O47": [7.77, 1.54, 8.84], "O48": [0.28, 0.12, 0.01], "O49": [0.97, 2.34, 6.91], "O50": [8.19, 2.13, 5.07], "O51": [9.76, 0.25, 6.69], "O52": [10.43, 7.45, 10.1], "O53": [6.68, 10.76, 0.66], "O54": [9.17, 5.47, 8.89], "O55": [4.88, 5.27, 11.4], "O56": [10.93, 6.08, 6.26], "O57": [7.51, 7.74, 2.2], "O58": [3.2, 4.48, 9.71], "O59": [2.13, 3.36, 4.54], "O60": [9.99, 8.19, 7.39], "O61": [2.49, 6.91, 3.2], "O62": [8.65, 6.5, 4.8], "O63": [4.62, 2.54, 10.69], "O64": [10.85, 9.64, 4.29], "O65": [10.77, 2.22, 9.39], "O66": [2.59, 9.57, 2.97], "O67": [6.43, 2.47, 2.07], "O68": [5.2, 10.3, 9.78], "O69": [3.85, 0.82, 1.68], "O70": [1.78, 10.8, 6.7], "O71": [5.13, 8.7, 1.71], "O72": [6.96, 8.06, 7.41], "Zr73": [1.81, 3.17, 8.94], "Zr74": [4.86, 4.76, 6.45], "Zr75": [8.81, 6.31, 2.68], "Zr76": [0.59, 2.77, 3.28], "Zr77": [10.78, 2.15, 0.3], "Zr78": [8.27, 11.0, 10.63], "Zr79": [8.59, 9.63, 7.56], "Zr80": [4.85, 0.69, 11.36], "Zr81": [5.99, 8.37, 9.26], "Zr82": [1.09, 4.3, 6.12], "Zr83": [8.92, 3.3, 9.26], "Zr84": [1.01, 6.73, 1.73], "Zr85": [5.31, 10.55, 5.5], "Zr86": [2.97, 1.64, 6.38], "Zr87": [1.74, 10.13, 4.79], "Zr88": [10.83, 6.56, 8.28], "Zr89": [9.38, 0.24, 4.6], "Zr90": [4.16, 8.17, 3.35], "Zr91": [8.58, 4.17, 5.24], "Zr92": [4.9, 2.08, 3.3], "Zr93": [6.91, 7.29, 5.61], "Zr94": [7.09, 1.93, 6.89], "Zr95": [8.93, 6.11, 10.81], "Zr96": [6.99, 9.75, 2.47], "Zr97": [0.28, 0.51, 7.99], "Zr98": [10.95, 9.33, 10.79], "Zr99": [10.35, 7.87, 5.25], "Zr100": [8.01, 3.36, 1.32], "Zr101": [3.33, 10.3, 8.94], "Zr102": [2.94, 4.11, 0.49], "Zr103": [3.01, 7.53, 6.56], "Zr104": [3.26, 4.99, 3.58], "Zr105": [5.44, 4.09, 9.67], "Zr106": [3.37, 6.56, 9.74], "Zr107": [5.81, 6.78, 0.9], "Re108": [2.06, 10.68, 1.35]}}, "gap_in_hse06_ev": 5.24, "gap_in_r2scan_ev": 4.07, "levels": [{"charges": "+3/+2", "above_valence_edge_in_hse06_ev": 1.86, "below_conduction_edge_in_hse06_ev": 3.38, "above_valence_edge_in_r2scan_ev": 1.33}, {"charges": "+2/+1", "above_valence_edge_in_hse06_ev": 2.96, "below_conduction_edge_in_hse06_ev": 2.28, "above_valence_edge_in_r2scan_ev": 2.31}, {"charges": "+1/0", "above_valence_edge_in_hse06_ev": 3.31, "below_conduction_edge_in_hse06_ev": 1.93, "above_valence_edge_in_r2scan_ev": 2.63}, {"charges": "0/−1", "above_valence_edge_in_hse06_ev": 3.76, "below_conduction_edge_in_hse06_ev": 1.48, "above_valence_edge_in_r2scan_ev": 3.06}], "vertical_levels": [{"from_charge": "+3", "to_charge": "+2", "above_valence_edge_in_hse06_ev": 2.76, "below_conduction_edge_in_hse06_ev": 2.48}, {"from_charge": "+2", "to_charge": "+3", "above_valence_edge_in_hse06_ev": 0.96, "below_conduction_edge_in_hse06_ev": 4.28}, {"from_charge": "+2", "to_charge": "+1", "above_valence_edge_in_hse06_ev": 3.94, "below_conduction_edge_in_hse06_ev": 1.3}, {"from_charge": "+1", "to_charge": "+2", "above_valence_edge_in_hse06_ev": 1.48, "below_conduction_edge_in_hse06_ev": 3.76}, {"from_charge": "+1", "to_charge": "0", "above_valence_edge_in_hse06_ev": 4.61, "below_conduction_edge_in_hse06_ev": 0.63}, {"from_charge": "0", "to_charge": "+1", "above_valence_edge_in_hse06_ev": 1.74, "below_conduction_edge_in_hse06_ev": 3.5}, {"from_charge": "−1", "to_charge": "0", "above_valence_edge_in_hse06_ev": 2.14, "below_conduction_edge_in_hse06_ev": 3.1}], "u_by_charge_in_hse06_ev": {"+2": 1.09, "+1": 0.35, "0": 0.45}, "states_in_hse06": [{"charge": "+3", "unpaired_electrons": 0, "lowest_of_the_charges_tried_at_fermi_levels": "below 1.86 eV", "formation_energy_in_r2scan_ev": 1.82, "correction_included_in_hse06_ev": 0.63, "bonds_of_the_added_Re": "O at 1.81, O at 1.81, O at 1.82, O at 1.83, O at 1.93, O at 2.05 Å", "unpaired_electrons_tried_in_either_method": [0], "starts": {"HSE06": 1, "r²SCAN": 8}, "largest_force_ev_per_angstrom": 0.021, "relaxed_positions_of_atoms_that_moved_over_0.15_angstrom": {"O7": [1.03, 1.01, 1.92], "O8": [3.11, 0.67, 4.67], "O11": [4.19, 0.0, 7.1], "O12": [4.86, 4.21, 4.69], "O15": [9.13, 9.68, 0.27], "O16": [6.87, 5.37, 6.13], "O17": [10.15, 2.86, 2.03], "O19": [7.41, 9.76, 9.26], "O21": [7.08, 10.95, 6.45], "O23": [6.02, 8.86, 4.3], "O25": [8.4, 10.88, 3.1], "O27": [5.6, 0.44, 3.41], "O29": [0.21, 0.95, 4.37], "O30": [7.41, 4.13, 10.32], "O32": [3.59, 9.07, 5.16], "O39": [5.14, 1.81, 5.69], "O40": [8.51, 4.54, 3.18], "O41": [2.98, 10.28, 11.15], "O42": [10.55, 3.76, 4.9], "O44": [4.03, 3.5, 2.36], "O46": [1.71, 2.99, 11.16], "O48": [0.51, 0.07, -0.12], "O50": [7.38, 2.77, 4.91], "O56": [10.82, 5.97, 6.27], "O57": [7.47, 7.89, 2.16], "O63": [4.75, 2.42, 10.75], "O66": [2.4, 9.62, 2.78], "O67": [6.7, 2.64, 2.03], "O68": [5.01, 10.3, 9.78], "O69": [3.36, 0.65, 1.43], "Zr74": [4.87, 4.85, 6.62], "Zr75": [8.83, 6.46, 2.63], "Zr76": [0.57, 2.66, 3.46], "Zr80": [4.75, 0.54, 11.29], "Zr85": [5.19, 10.63, 5.41], "Zr89": [9.42, -0.05, 4.57], "Zr91": [8.54, 4.39, 5.27], "Zr92": [5.57, 2.53, 3.61], "Zr96": [6.88, 9.87, 2.47], "Zr100": [8.25, 3.51, 1.32], "Zr101": [3.19, 10.21, 8.83], "Zr102": [3.06, 4.09, 0.61], "Re108": [1.97, 10.52, 1.27]}}, {"charge": "+2", "unpaired_electrons": 1, "carriers": "on or beside the defect", "lowest_of_the_charges_tried_at_fermi_levels": "above 1.86 eV and below 2.96 eV", "formation_energy_in_r2scan_ev": 3.16, "correction_included_in_hse06_ev": 0.27, "bonds_of_the_added_Re": "O at 1.86, O at 1.86, O at 1.87, O at 1.88, O at 1.95, O at 2.12 Å", "atoms_with_most_spin": [{"atom": "Re108", "spin": 0.72}], "other_minima": [{"uncorrected_energy_over_this_in_hse06_ev": 0.14, "unpaired_electrons": 1}], "unpaired_electrons_tried_in_either_method": [1], "starts": {"HSE06": 2, "r²SCAN": 10}, "largest_force_ev_per_angstrom": 0.043, "relaxed_positions_of_atoms_that_moved_over_0.15_angstrom": {"O3": [1.69, 4.55, 2.2], "O7": [1.14, 1.18, 1.85], "O8": [3.14, 0.66, 4.68], "O11": [4.19, 0.01, 7.13], "O12": [4.87, 4.21, 4.69], "O16": [6.88, 5.36, 6.13], "O17": [10.13, 2.87, 2.03], "O19": [7.43, 9.75, 9.26], "O21": [7.08, 10.95, 6.47], "O23": [6.0, 8.85, 4.31], "O27": [5.65, 0.44, 3.45], "O30": [7.41, 4.11, 10.34], "O32": [3.6, 9.05, 5.18], "O39": [5.15, 1.82, 5.7], "O40": [8.49, 4.54, 3.18], "O41": [3.01, 10.39, 11.11], "O42": [10.56, 3.75, 4.87], "O44": [4.06, 3.5, 2.36], "O46": [1.7, 3.02, 11.11], "O48": [0.43, 0.05, -0.04], "O50": [7.39, 2.76, 4.91], "O56": [10.8, 5.96, 6.26], "O57": [7.47, 7.89, 2.17], "O64": [10.87, 9.5, 4.24], "O66": [2.42, 9.58, 2.82], "O67": [6.72, 2.63, 2.03], "O68": [5.04, 10.31, 9.79], "O69": [3.47, 0.59, 1.49], "Zr74": [4.87, 4.85, 6.62], "Zr75": [8.83, 6.46, 2.63], "Zr76": [0.62, 2.65, 3.4], "Zr80": [4.75, 0.58, 11.32], "Zr85": [5.19, 10.62, 5.43], "Zr89": [9.44, -0.05, 4.56], "Zr91": [8.56, 4.39, 5.27], "Zr92": [5.58, 2.52, 3.62], "Zr96": [6.88, 9.87, 2.48], "Zr100": [8.26, 3.51, 1.31], "Zr101": [3.21, 10.22, 8.87], "Zr102": [3.08, 4.05, 0.59], "Re108": [1.99, 10.52, 1.28]}}, {"charge": "+1", "unpaired_electrons": 2, "carriers": "on or beside the defect", "lowest_of_the_charges_tried_at_fermi_levels": "above 2.96 eV and below 3.31 eV", "formation_energy_in_r2scan_ev": 5.46, "correction_included_in_hse06_ev": 0.09, "bonds_of_the_added_Re": "O at 1.84, O at 1.84, O at 1.85, O at 1.99, O at 2.02 Å", "atoms_with_most_spin": [{"atom": "Re108", "spin": 1.41}, {"atom": "O69", "spin": 0.12, "from_the_added_atom_angstrom": 2.0, "bonds": "Zr at 2.00, Re at 2.02, Zr at 2.32 Å"}, {"atom": "O66", "spin": 0.11, "from_the_added_atom_angstrom": 1.8, "bonds": "Re at 1.85, Zr at 2.17, Zr at 2.43 Å"}], "other_minima": [{"uncorrected_energy_over_this_in_hse06_ev": 0.22, "unpaired_electrons": 0}], "unpaired_electrons_tried_in_either_method": [0, 2], "starts": {"HSE06": 3, "r²SCAN": 20}, "largest_force_ev_per_angstrom": 0.042, "relaxed_positions_of_atoms_that_moved_over_0.15_angstrom": {"O4": [8.5, 8.86, 5.53], "O5": [1.13, 8.32, 0.68], "O7": [1.43, 1.74, 1.74], "O32": [3.64, 9.1, 5.15], "O41": [3.06, 10.78, 11.18], "O48": [0.39, 0.1, 0.22], "O64": [10.78, 9.69, 4.48], "O66": [2.44, 9.77, 2.75], "O68": [5.09, 10.28, 9.88], "Zr89": [9.44, 0.41, 4.59], "Re108": [2.16, 10.99, 1.39]}}, {"charge": "0", "unpaired_electrons": 3, "carriers": "on or beside the defect", "lowest_of_the_charges_tried_at_fermi_levels": "above 3.31 eV and below 3.76 eV", "formation_energy_in_r2scan_ev": 8.1, "bonds_of_the_added_Re": "O at 1.91, O at 1.97, O at 1.99, O at 2.00, O at 2.05 Å", "atoms_with_most_spin": [{"atom": "Re108", "spin": 2.19}, {"atom": "O41", "spin": 0.16, "from_the_added_atom_angstrom": 1.9, "bonds": "Re at 1.91, Zr at 2.08, Zr at 2.31 Å"}, {"atom": "O66", "spin": 0.13, "from_the_added_atom_angstrom": 2.0, "bonds": "Re at 1.97, Zr at 2.12, Zr at 2.15 Å"}, {"atom": "O7", "spin": 0.13, "from_the_added_atom_angstrom": 2.0, "bonds": "Re at 2.00, Zr at 2.06, Zr at 2.25 Å"}], "other_minima": [{"uncorrected_energy_over_this_in_hse06_ev": 0.18, "unpaired_electrons": 3}, {"uncorrected_energy_over_this_in_hse06_ev": 0.23, "unpaired_electrons": 1}], "unpaired_electrons_tried_in_either_method": [1, 3], "starts": {"HSE06": 3, "r²SCAN": 21}, "largest_force_ev_per_angstrom": 0.026, "relaxed_positions_of_atoms_that_moved_over_0.15_angstrom": {"O7": [1.29, 1.43, 1.76], "O19": [7.43, 9.72, 9.27], "O27": [5.84, 0.21, 3.58], "O39": [5.32, 1.78, 5.63], "O40": [8.4, 4.47, 3.22], "O41": [2.96, 10.7, 11.28], "O48": [0.16, 0.1, -0.09], "O67": [6.58, 2.6, 2.18], "O68": [5.05, 10.25, 9.94], "O69": [4.13, 1.06, 1.9], "Zr80": [4.72, 0.68, 11.55], "Zr92": [5.03, 2.17, 3.34], "Zr98": [10.84, 9.3, 10.69], "Re108": [1.65, 10.44, 1.33]}}, {"charge": "−1", "unpaired_electrons": 4, "carriers": "on or beside the defect", "lowest_of_the_charges_tried_at_fermi_levels": "above 3.76 eV", "formation_energy_in_r2scan_ev": 11.16, "correction_included_in_hse06_ev": 0.06, "bonds_of_the_added_Re": "O at 2.00, O at 2.01, O at 2.02, O at 2.07, O at 2.26 Å", "atoms_with_most_spin": [{"atom": "Re108", "spin": 3.02}, {"atom": "O66", "spin": 0.16, "from_the_added_atom_angstrom": 2.0, "bonds": "Re at 2.01, Zr at 2.07, Zr at 2.10 Å"}, {"atom": "O7", "spin": 0.14, "from_the_added_atom_angstrom": 2.0, "bonds": "Re at 2.02, Zr at 2.04, Zr at 2.22 Å"}, {"atom": "O41", "spin": 0.14, "from_the_added_atom_angstrom": 2.3, "bonds": "Zr at 1.99, Zr at 2.09, Re at 2.26 Å"}], "other_minima": [{"uncorrected_energy_over_this_in_hse06_ev": 0.41, "unpaired_electrons": 2}, {"uncorrected_energy_over_this_in_hse06_ev": 0.49, "unpaired_electrons": 0}], "unpaired_electrons_tried_in_either_method": [0, 2, 4], "starts": {"HSE06": 3, "r²SCAN": 24}, "largest_force_ev_per_angstrom": 0.034, "relaxed_positions_of_atoms_that_moved_over_0.15_angstrom": {"O27": [5.84, 0.19, 3.58], "O48": [0.16, 0.12, -0.08], "O67": [6.57, 2.58, 2.18], "O69": [4.14, 1.06, 1.89], "Zr80": [4.69, 0.65, 11.52], "Zr101": [3.3, 10.29, 9.09], "Re108": [1.53, 10.44, 1.45]}}]}